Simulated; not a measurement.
{"series": "Loss of X from B(OEt)X2 as a radical, in the gas", "what_changes": "the ligand X", "about": "These values are gathered from the members' own records, and the series may have further members that aren't given here. A pair of members is compared in the methods that have both. The methods disagree on it if two put it in opposite orders, each by more than any stated margin, and it's otherwise too close to tell if one is within that margin. Signs are counted likewise. A percentage is null where the mean size is within the margin. Agreement between methods doesn't show that they're right.", "quantities": [{"quantity": "the reaction's enthalpy at 298 K, in kJ/mol", "methods_and_checks": ["Single points, in Gaussian bases, on PBE0-D3(BJ) structures, with shared vibrational and spin–orbit terms. CCSD(T) is in a triple-zeta basis, with MP2's correction to quadruple zeta. A member may never have been made. The check that follows covers only the members that are marked as within it. On 36 measured main-group bond enthalpies (nearly all to H, halogens or alkyls, and none of them to Ga or In), ωB97M-V is off by a mean of 10 kJ/mol (3.1%), and passes the marks that were set beforehand."], "members": [{"member": "BH2(OEt) (X = H)", "ωB97M-V": 439.3, "PBE0-D3(BJ)": 417.3, "r²SCAN-D4": 414.3, "ωB97M(2)": 436.3, "CCSD(T)": 435.0}, {"member": "BMe2(OEt) (X = Me)", "ωB97M-V": 436.2, "PBE0-D3(BJ)": 416.2, "r²SCAN-D4": 396.3, "ωB97M(2)": 432.8, "CCSD(T)": 424.5}, {"member": "BCl2(OEt) (X = Cl)", "ωB97M-V": 510.9, "PBE0-D3(BJ)": 494.8, "r²SCAN-D4": 489.2, "ωB97M(2)": 503.9, "CCSD(T)": 496.3}], "agreement": {"margin": 4.0, "all methods": {"on_each_member's_sign": {"agree": 3, "disagree": 0}, "on_each_pair's_order": {"agree": 2, "disagree": 0, "too_close_to_tell": 1}}, "PBE0-D3(BJ) against ωB97M-V": {"on_each_member's_sign": {"agree": 3, "disagree": 0}, "on_each_pair's_order": {"agree": 2, "disagree": 0, "too_close_to_tell": 1}, "mean_difference": -19.4, "mean_absolute_difference_as_percent_of_the_mean_size": 4.2, "mean_absolute_difference_in_changes_between_members_as_percent_of_their_mean_size": 7.9}, "r²SCAN-D4 against ωB97M-V": {"on_each_member's_sign": {"agree": 3, "disagree": 0}, "on_each_pair's_order": {"agree": 2, "disagree": 0, "too_close_to_tell": 1}, "mean_difference": -28.9, "mean_absolute_difference_as_percent_of_the_mean_size": 6.2, "mean_absolute_difference_in_changes_between_members_as_percent_of_their_mean_size": 24.4}, "ωB97M(2) against ωB97M-V": {"on_each_member's_sign": {"agree": 3, "disagree": 0}, "on_each_pair's_order": {"agree": 2, "disagree": 0, "too_close_to_tell": 1}, "mean_difference": -4.47, "mean_absolute_difference_as_percent_of_the_mean_size": 1.0, "mean_absolute_difference_in_changes_between_members_as_percent_of_their_mean_size": 5.4}, "CCSD(T) against ωB97M-V": {"on_each_member's_sign": {"agree": 3, "disagree": 0}, "on_each_pair's_order": {"agree": 2, "disagree": 0, "too_close_to_tell": 1}, "mean_difference": -10.2, "mean_absolute_difference_as_percent_of_the_mean_size": 2.2, "mean_absolute_difference_in_changes_between_members_as_percent_of_their_mean_size": 13.8}}}, {"quantity": "the length of the bond that breaks, in Å", "methods_and_checks": ["Relaxed in PBE0-D3(BJ), in the DFT code. On 33 measured gas-phase bond lengths, PBE0-D3(BJ) is off by a mean of 0.009 Å (0.5%), and passes the marks that were set beforehand."], "members": [{"member": "BH2(OEt) (X = H)", "PBE0-D3(BJ)": 1.203}, {"member": "BMe2(OEt) (X = Me)", "PBE0-D3(BJ)": 1.576}, {"member": "BCl2(OEt) (X = Cl)", "PBE0-D3(BJ)": 1.765}]}]}